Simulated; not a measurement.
{"material": "P4/mmm MnPt(101) on P6₃/mmc Re(0001)", "family": "joints between two conductors", "design": {"substrate": "Re", "film": "MnPt", "fit": 1}, "method": "One abrupt interface between two stoichiometric slabs in vacuum, at 0 K, with the film strained to the substrate. Indices are on the axes of each space group's standard setting. Each crystal was relaxed beforehand in r²SCAN+rVV10 in VASP. The learned potential PET-MAD ranked its faces and endings, and with D3 chose the arrangement, and but for magnetic metals and some other magnets set the film's thinning and inner displacements and each slab's far face, which DFT holds as they are. r²SCAN+rVV10 in our DFT code (PAW, 480 eV, dipole correction) relaxed up to 6 Å on each side of the interface, and the same atoms of each slab alone, for up to three pairs of endings. The values are those of the pair with the highest work of separation less the cost of its two cuts, which is the potential's less what the bare slabs gain in DFT.", "check_against_measurements": {"summary": "The works were compared with published values for 30 pairs. The 6 pairs of solid elements, whose values rest on estimated surface energies, were 0.27 J/m² off (root mean square), but the 24 of a metal on a carbide, nitride or boride, mostly measured as liquid drops and then raised by 28% (the median by which the solid metals' calculated surface energies exceed their liquids' measured surface tensions), were 1.3 J/m² too high on average, and their differences hardly beat predicting none (1.15 against 1.26 J/m²). The work functions of 41 faces, nearly all of elements, were 0.31 eV off, and 0.11 eV too low on average. Works between other compounds, and the distance, are unchecked. About a fifth of the library was added after this comparison: most of its magnets, ordered alloys and semimetals, every crystal of over 24 atoms, and those with Pr, Nd or a noble gas.", "properties": {"work of separation": {"bar": "missed, with an error in a change of 1.18 J/m², against a bar of 0.45 and 1.44 for predicting no change", "least_change_taken_as_resolved": "1.45 J/m²"}, "contact potential": {"bar": "missed, with an error in a change of 0.41 eV, against a bar of 0.30 and 0.82 for predicting no change", "least_change_taken_as_resolved": "0.45 eV"}}}, "warnings": ["r²SCAN often makes a magnetic metal's moments too large, as it may MnPt's.", "Nothing tests how far the two crystals would react in time, or whether this interface could be grown. Other faces, endings or oxygen contents can give very different values."], "substrate": {"formula": "Re", "space_group": "P6_3/mmc", "lattice_lengths_A": [2.751, 2.751, 4.448], "face": "(0001)", "cells_in_the_ending": 1, "outer_planes_before_relaxing": "Re, Re at 2.2 Å", "bare_work_function_eV": 5.09}, "film": {"formula": "MnPt", "space_group": "P4/mmm", "lattice_lengths_A": [2.826, 2.826, 3.649], "face": "(101)", "cells_in_the_ending": 1, "outer_planes_before_relaxing": "Mn₂Pt₂, Mn₂Pt₂ at 2.2 Å", "on_the_relaxed_bare_face": "each element's outermost atom lies at a depth of 0.0 Å for Mn and 0.1 Å for Pt", "note": "The lattice lengths are the unstrained crystal's, and the bare levels the strained film's.", "bare_work_function_eV": 5.01}, "fit": "1 cell of MnPt(101) on 4 of Re(0001), with [11-1] along [11-20], in 26.2 Å² and 48 atoms; the film is strained by +3.2% and −2.6% in the plane and −0.3% along its normal", "values": {"work_of_separation_J_per_m2": 4.66, "shortest_distance_across_A": 2.79, "contact_potential_eV": -0.08}, "standard_errors": {}, "definitions": {"work_of_separation_J_per_m2": "The energy to part the interface into two relaxed slabs, with the film still strained.", "shortest_distance_across_A": "The shortest distance between an atom of the substrate and one of the film.", "contact_potential_eV": "The film's work function less the substrate's, on the bare faces that join."}, "search": ["the learned potential PET-MAD, with D3's dispersion, relaxed 32 placings, and has a work of separation of 6.31 J/m² for this one", "Re ends, before relaxing and in one cell of its face, in Re, Re at 2.2 Å", "MnPt ends, before relaxing and in one cell of its face, in Mn₂Pt₂, Mn₂Pt₂ at 2.2 Å", "MnPt's (101) is (111) on the fcc-like axes that are often used for it", "the potential has no spin, and was given V in place of Mn", "in the search, magnetic MnPt kept its bulk's structure throughout"], "other_endings": [], "bonding": "shortest distance across 2.79 Å (Mn–Re, the film's atom first); contacts within 1.17 times their covalent radii and 0.7 Å of both atoms' shortest: Mn–Re 22.9 per nm² at 2.79–2.80 Å, Pt–Re 22.9 per nm² at 2.79–2.80 Å", "magnetism": ["bulk MnPt is antiferromagnetic, with 4.0 µB on Mn, which came lowest from 6 collinear starts in VASP's r²SCAN before it was relaxed, by 72 meV for each magnetic atom; longer and non-collinear orders weren't tried, and the real crystal's may differ", "in our DFT code's spheres, which differ from VASP's, its magnetic atoms nearest the interface have 3.8 µB on Mn, against 4.2 µB on Mn at the bare face; inside the slab they have 4.0 µB on Mn", "MnPt's cells are counted as magnetic ones, and its slab's moments needn't cancel", "with spins started as in the bulk, the joined cell has 0.0 µB, and its parts 0.0"], "moments_of_the_structures_atoms_bohr_magnetons": [0.0, 0.0, -0.01, -0.02, 0.05, 0.1, 0.0, -0.0, -0.0, 0.0, 0.0, -0.0, -0.0, -0.0, -0.0, -0.0, -0.0, 0.0, -0.0, -0.0, 0.01, 0.02, -0.05, -0.1, 4.16, 0.0, -4.16, 0.0, 4.03, 0.0, -4.03, 0.0, 4.0, 0.0, -4.0, 0.0, 3.99, -0.0, -3.99, 0.0, 3.97, -0.0, -3.97, 0.0, 3.85, -0.0, -3.85, 0.0], "structure": {"cell_A": [[5.502, 0.0, 0.0], [-2.751, 4.765, 0.0], [0.0, 0.0, 38.4]], "symbols": "Re Re Re Re Re Re Re Re Re Re Re Re Re Re Re Re Re Re Re Re Re Re Re Re Mn Pt Mn Pt Mn Pt Mn Pt Mn Pt Mn Pt Mn Pt Mn Pt Mn Pt Mn Pt Mn Pt Mn Pt", "substrate_atoms": 24, "positions_from_the_learned_potential_A": [[-0.0, 1.59, 7.03], [1.38, 0.79, 9.15], [0.0, 1.59, 11.41], [1.37, 0.8, 13.63], [-0.0, 1.59, 15.89], [1.38, 0.79, 18.03], [-1.38, 3.97, 7.03], [-0.0, 3.18, 9.15], [-1.38, 3.97, 11.41], [0.0, 3.18, 13.61], [-1.37, 3.97, 15.84], [0.03, 3.16, 18.08], [2.75, 1.59, 7.03], [4.13, 0.79, 9.15], [2.75, 1.59, 11.41], [4.13, 0.79, 13.62], [2.75, 1.59, 15.84], [4.15, 0.78, 18.08], [1.38, 3.97, 7.03], [2.75, 3.18, 9.15], [1.38, 3.97, 11.41], [2.75, 3.18, 13.63], [1.38, 3.97, 15.89], [2.75, 3.17, 18.03], [0.56, 1.26, 31.37], [3.32, 1.26, 31.37], [1.94, 3.64, 31.37], [-0.81, 3.64, 31.37], [3.49, 2.75, 29.14], [0.74, 2.75, 29.14], [2.11, 0.37, 29.14], [4.86, 0.37, 29.14], [0.91, 4.24, 26.91], [-1.84, 4.24, 26.91], [-0.47, 1.85, 26.91], [2.28, 1.85, 26.91], [1.08, 0.96, 24.69], [3.83, 0.96, 24.69], [2.45, 3.34, 24.69], [-0.3, 3.34, 24.69], [4.0, 2.45, 22.46], [1.25, 2.45, 22.46], [2.63, 0.07, 22.46], [5.38, 0.07, 22.46], [1.42, 3.94, 20.23], [-1.33, 3.94, 20.23], [0.05, 1.56, 20.23], [2.8, 1.56, 20.23]], "relaxed_positions_A": [[-0.0, 1.59, 7.03], [1.38, 0.79, 9.15], [0.0, 1.59, 11.41], [1.38, 0.79, 13.57], [-0.0, 1.59, 15.88], [1.37, 0.79, 18.0], [-1.38, 3.97, 7.03], [0.0, 3.18, 9.15], [-1.38, 3.97, 11.41], [-0.0, 3.18, 13.57], [-1.37, 3.97, 15.88], [0.01, 3.17, 18.01], [2.75, 1.59, 7.03], [4.13, 0.79, 9.15], [2.75, 1.59, 11.41], [4.13, 0.79, 13.57], [2.76, 1.58, 15.88], [4.13, 0.79, 18.01], [1.38, 3.97, 7.03], [2.75, 3.18, 9.15], [1.38, 3.97, 11.41], [2.75, 3.18, 13.57], [1.37, 3.97, 15.88], [2.75, 3.18, 18.0], [0.66, 1.21, 31.43], [3.41, 1.21, 31.43], [2.04, 3.59, 31.43], [-0.72, 3.59, 31.43], [3.58, 2.69, 29.21], [0.83, 2.69, 29.21], [2.21, 0.31, 29.21], [4.96, 0.31, 29.21], [1.0, 4.18, 26.98], [-1.75, 4.18, 26.98], [-0.37, 1.8, 26.98], [2.38, 1.8, 26.98], [1.12, 0.94, 24.76], [3.87, 0.94, 24.75], [2.5, 3.32, 24.76], [-0.26, 3.32, 24.75], [4.0, 2.45, 22.52], [1.24, 2.46, 22.54], [2.62, 0.07, 22.52], [5.37, 0.07, 22.54], [1.37, 3.97, 20.31], [-1.38, 3.97, 20.3], [-0.01, 1.59, 20.31], [2.74, 1.59, 20.3]], "largest_force_eV_per_A": 0.013}, "run_times": ["structure search with the learned potential PET-MAD and D3 (48 atoms): 88 s on 16 vCPUs (AMD EPYC).", "r²SCAN+rVV10 relaxation of a slab in our DFT code, 3 runs (24 to 48 atoms): 77 to 305 s each on 16 vCPUs (Intel Xeon).", "r²SCAN+rVV10 single point of a slab in our DFT code, 3 runs (24 to 48 atoms): 91 to 250 s each on 16 vCPUs (AMD EPYC, Intel Xeon)."]}